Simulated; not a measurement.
{"formula": "SrPt3Ge", "space_group": "P4/nmm", "property": "plasma frequency and Fermi velocity", "method": {"name": "r²SCAN", "program": "The DFT code and BoltzTraP2 26.3.1", "known_error": "In our tests on 28 metals, its plasma frequencies missed the measured ones by 13% in the median and were mostly too high, most of all in the magnets Fe and FeSn, at 1.7 and 2.6 times the measured."}, "notes": ["BoltzTraP2 interpolated the bands from 693 irreducible k-points. The sums over the Fermi surface are at 300 K, without spin–orbit coupling. The plasma frequency is Drude's, unscreened. All electrons are taken to have one mean free path λ, which isn't calculated. Correlations that make electrons heavier are left out."], "structure": {"origin_choice": 2, "cell": {"a": 5.889, "c": 5.569}, "sites": [["Sr", "2a", 0.75, 0.25, 0], ["Pt", "2c", 0.25, 0.25, 0.1668], ["Pt", "4e", 0, 0, 0.5], ["Ge", "2c", 0.25, 0.25, 0.7452]], "relaxed_in": "r²SCAN", "starting_structure": "a calculated one, made by putting other elements into a structure from the Materials Project or the Crystallography Open Database and relaxing it with the learned potential PET-OMat"}, "values": {"plasma_frequency_eV": 3.16, "rms_fermi_velocity_1e5_m_per_s": 5.15, "resistivity_times_mean_free_path_1e-16_ohm_m2": 27.9, "lowest_plasma_frequency_eV": 2.73, "highest_plasma_frequency_eV": 3.88, "resistivity_times_mean_free_path_along_best_axis_1e-16_ohm_m2": 19.5, "resistivity_times_mean_free_path_along_worst_axis_1e-16_ohm_m2": 35.5}, "ground_state": {"method": "r²SCAN", "program": "dft", "energy_above_hull_meV_per_atom": 42, "magnetic_order": "none"}, "notes_on_the_results": {"notes": ["The plasma frequency is 2.73 eV in the ab plane and 3.88 along c, with a root mean square of 3.16. On their own k-mesh, these sums have 0.28 states per eV and atom at the Fermi level.", "The resistivity times λ is 35.5 × 10⁻¹⁶ Ω m² in the ab plane and 19.5 along c, with a harmonic mean of 27.9.", "The remaining notes are on the crystal's structure and ground state.", "The crystal lies 42 meV per atom above another structure of this formula, one built by analogy with a form of SrPt₃P, in space group Cmcm."]}, "run_times": {"this_property": ["r²SCAN single point with band energies (10 atoms, 250 k-points, bands at 54 k-points): 23 s on 4 vCPUs (Intel Xeon).", "r²SCAN single point with band energies, 6 runs (10 atoms, 250 k-points): from 19 s (bands at 115 k-points) to 33 s (bands at 693 k-points) on 16 vCPUs (Intel Xeon), summing to 2.5 min.", "BoltzTraP2, band interpolation and Boltzmann transport, 4 runs (10 atoms, 6 bands): from 4 s (54 irreducible k-points) to 10 s (693 irreducible k-points) on 4 vCPUs (Intel Xeon), summing to 23 s.", "Together these used 43 vCPU-minutes."]}}